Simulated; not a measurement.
{"formula": "Mg3TeO6", "space_group": "R-3", "property": "point defect", "of": {"defect": "N on O's site", "site": ["O", "18f", 0.025, 0.1857, 0.8844]}, "method": {"name": "HSE06 supercell at one k-point, with the atoms held where r²SCAN left them after a search in PBEsol, and corrected for its size", "program": "VASP 6.6.1, with our DFT code for the band gap and the permittivities, and pydefect 0.10.1 for the correction", "known_error": "Only two deep acceptors' levels were checked, which were 0.06 and 0.13 eV deeper than measured."}, "notes": ["Charges from +1 to −1 were calculated, in a supercell of 80 atoms whose images lie 10.3 Å apart. There, at one mean-value k-point, away from Γ, VASP relaxed twelve defect structures with PBEsol, and then, with r²SCAN, the best at each charge that the defect held. A relaxation stops, often at its first step in the second functional, once it is predicted to gain under 4 meV more in the first or 8 meV in the second, and that gain is counted. One that runs out of steps may have up to 50 meV left. The size correction (after Kumagai and Oba) uses a static permittivity of 7.6 to 9.2 by axis. Of two sites it is on the one that is lowest at a charge of −1, by 0.04 eV in PBEsol. Its other charges were started only there, and on another site its levels may differ.", "VASP then ran HSE06 on three of the defect's structures and on the perfect cell, with the atoms held. Those are the states that were stable in r²SCAN or might become so, and the hybrid hasn't tested any other charge. The valence-band top is the perfect cell's highest level, moved by r²SCAN's step from its k-point to the true top, and the gap of 5.1 eV is HSE06's by our DFT code. These values leave out spin–orbit coupling, which hardly changes the ground state's gap.", "Each charge's spin was chosen at a k-point that splits degenerate levels, and in PBEsol unless another came close there, so a higher one may be the true one. Only the nearest neighbours are listed, so longer bonds may be left out.", "The remaining notes are on the crystal's structure and ground state.", "The gap in r²SCAN is typically 20 to 30% too narrow, by our tests."], "caution": "Some of these results are doubtful; see the notes after them.", "values": {"host_band_gap_eV": 5.1, "stable_charges": [1, 0, -1], "transition_levels": [{"charges": "+1/0", "above_valence_band_eV": 1.31, "below_conduction_band_eV": 3.79}, {"charges": "0/-1", "above_valence_band_eV": 2.66, "below_conduction_band_eV": 2.44}]}, "structure": {"cell": {"a": 8.6, "c": 10.323}, "sites": [["Mg", "18f", 0.0404, 0.2654, 0.2111], ["Te", "3a", 0, 0, 0], ["Te", "3b", 0, 0, 0.5], ["O", "18f", 0.025, 0.1857, 0.8844], ["O", "18f", 0.0291, 0.2017, 0.4006]], "relaxed_in": "r²SCAN", "starting_structure": "a calculated one from the Materials Project"}, "ground_state": {"method": "r²SCAN", "program": "our DFT code", "energy_above_hull_meV_per_atom": 0, "magnetic_order": "none"}, "notes_on_the_results": {"notes": ["As the Fermi level rises through the gap, the defect's charge goes from +1 to 0, then −1. (+1/0) lies 1.31 eV above the valence-band top and 3.79 eV below the conduction-band bottom. (0/−1) lies 2.66 eV above the valence-band top and 2.44 eV below the conduction-band bottom.", "Counting from the valence-band top, the study from r²SCAN's energies, in the same gap, has (+1/0) at 1.42 eV; (0/−1) at 2.75 eV.", "At a charge of −1, it has 1 Te at 1.88 Å and 3 Mg at 2.01 to 2.10 Å, where O had 1 Te at 1.92 Å and 3 Mg at 2.04 to 2.16 Å. At a charge of 0, with one unpaired electron and 81% of the atoms' spin on one N, it has 1 Te at 1.96 Å and 3 Mg at 2.11 to 2.20 Å, where O had 1 Te at 1.92 Å and 3 Mg at 2.04 to 2.16 Å. At a charge of +1, with two unpaired electrons and 78% of the atoms' spin on one N, it has 1 Te at 2.04 Å and 3 Mg at 2.11 to 2.49 Å, where O had 1 Te at 1.92 Å and 3 Mg at 2.04 to 2.16 Å.", "HSE06 often makes so wide a gap too narrow, by a few tenths of an eV or, in the widest, by over 2 eV, so levels may lie further from one edge or both than is given, and one just inside the true gap may be missed.", "The remaining notes are on the crystal's structure and ground state.", "Learned potentials relaxed some other structures of this formula and put them higher, and DFT didn't calculate them, so one may still be lower."]}, "run_times": {"this_property": ["Our DFT code, r²SCAN single point (20 atoms, 54 k-points): 5 s on 4 vCPUs (AMD EPYC 9R45).", "Our DFT code, HSE06 single point with band energies (20 atoms, 3×3×3 k-mesh, bands at 2 k-points): 34 s on 16 vCPUs (AMD EPYC).", "Our DFT code, r²SCAN single point with band energies (20 atoms, 108 k-points, bands at 4 k-points): 10 s on 4 vCPUs (AMD EPYC).", "Our DFT code, r²SCAN DFPT Γ-point phonons, permittivity and Born charges with their ground state (20 atoms, 54 k-points, further k-points of its own for the field's response): 30 s on 16 vCPUs (AMD EPYC).", "pydefect, finite-size charge corrections, 13 runs: 2 to 4 s each on 4 vCPUs (AMD EPYC), summing to 33 s.", "Its runs, timed or not, include those on the perfect crystal, and the semilocal search for the defect's structures."]}}